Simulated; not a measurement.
{"step": "CH3CCHC* → CH2CCHC* + H*", "face": "Ir(100)", "about": "Part of a network of reactions for the thermal atomic layer deposition of Ir on itself. The slab was cut from the crystal at rev-vdW-DF2's lattice (a = 3.859 Å), and is 7.7 Å thick, with its lowest 60% of atoms held. In rev-vdW-DF2 its surface energy is 22% above that of the lowest face that was tried, (111). In rev-vdW-DF2's tests of this slab with Cl, CO and an adatom, a finer k-mesh than the energies' moved an energy of adsorption by up to 0.009 eV (0.5%), a wider cell (where the site was the same) by 0.02 eV (0.9%), and more held layers by 0.06 eV (3.3%), where the percentages are of those energies' mean size. This face is as it was cut. A real clean Ir(100) takes on a denser, nearly hexagonal top layer, which many adsorbates undo, and which wasn't calculated.", "method": "Plane-wave PAW DFT in our DFT code. rev-vdW-DF2 made the structures and vibrations, from starts that learned potentials proposed, and r²SCAN+rVV10, optB88-vdW and RPBE are single points on those structures. optB88-vdW is close kin to rev-vdW-DF2, so their agreement shows little, and RPBE has no dispersion, so it binds large fragments too weakly. A star marks what is adsorbed. Each fragment is alone in its cell on a clean face, where a film that grows is crowded and rough. Energies are electronic, with no zero-point energy unless they say so. The slab is Ir80, with its lowest 48 atoms held, in a cell of 1.19 nm² by 25 Å, with a dipole correction. Its k-mesh is 2×2 shifted for structures and 3×3 shifted for energies, which are extrapolated from a Gaussian smearing of 0.2 eV. Each energy had a search for lower electronic states. rev-vdW-DF2's also tested for a magnet, and the other methods have spin only where it found one. Wavenumbers are with the slab held still, so by the reduced mass the stretch of a bond to one of its atoms is too low, by up to about half where that atom is much the lighter. Reactants and products are each at their lowest found, and apart, from runs that aren't among those timed here. Atoms count as bonded within 1.22 times the sum of their covalent radii plus 0.1 Å, and hollows of different stacking aren't told apart.", "search": "The learned potential PET-MAD began 18 scans and 40 guesses with the bonds half made, and refined the lowest, which it also tried at 24 other places. Another learned potential climbed from 32 copies of the lowest tops. DFT tried 4 of the lowest paths, and a lower one may exist. Moves between sites and conformers are taken to be faster than the step. One calculator jumped between all these structures, which is the likely cause of any warning on its trajectory's energy.", "known_errors": ["Against 15 barriers of small molecules on Ru, Rh, Ir and NiAl, derived from measurements (three are those of functionals that match molecular beams, one of them RPBE), the mean absolute error was 0.41 eV (46% of the mean size) in rev-vdW-DF2, 0.50 (55%) in r²SCAN+rVV10, 0.35 (39%) in optB88-vdW and 0.16 (18%) in RPBE. On average rev-vdW-DF2 put the 7 from the gas 0.56 eV (77%) too low, the 5 splittings on the surface 0.29 eV (31%) too low and the 3 recombinations 0.28 eV (22%) too high. In rev-vdW-DF2, 29 differences between them of over 0.2 eV (0.87 on average) were 58% off, and 86% had the right sign. So rev-vdW-DF2 missed our pass mark (0.2 eV and 25%, with differences under 50% off and 85% right in sign). RPBE met it. Trends between faces are barely tested. No measured case had a halogen, a precursor or a large ligand, or was on Mo or a silicide.", "A random 162 steps were searched again on PET-MAD alone, about three times as hard and from another seed. In rev-vdW-DF2 its top was over 0.1 eV lower (about 14% of a typical barrier) in 24, and that much higher in 11. Only 10 of the lower ones were converged saddles that lead to the products, and those were at most 0.5 eV lower.", "As a test of the program alone, VASP made r²SCAN+rVV10 single points on the same structures for 1099 steps of smaller fragments without spin. Its barriers differed from our DFT code's by a mean 0.004 eV (0.6% of their mean size), and by at most 0.03."], "outcome": "The top is a saddle that was converged on DFT's forces, with a negative curvature along its mode. DFT relaxations from its two sides gave the structures before and after it. Those could stop at 0.05 eV/Å, so either may be a shelf and no true minimum.", "top_above_the_reactants_eV": {"rev-vdW-DF2": 0.72, "r²SCAN+rVV10": 0.7, "optB88-vdW": 0.83, "RPBE": 0.86, "range": "0.16 eV, 21% of their mean size (0.13 eV without RPBE)"}, "reaction_energy_eV": {"rev-vdW-DF2": -0.16, "r²SCAN+rVV10": -0.27, "optB88-vdW": -0.03, "RPBE": 0.05, "range": "0.32 eV, 251% of their mean size (0.24 eV without RPBE)", "signs": "differ, but only by RPBE's"}, "rates": {"about": "By transition-state theory, at kT/h over the highest in free energy of the top and the two sides, with no tunnelling, diffusion or count of equivalent paths. Where two fragments meet, a constant is per site, and is to be multiplied by both coverages. The adsorbate's atoms vibrate harmonically on a rigid slab, with imaginary modes and those under 50 cm⁻¹ raised to that, which understates the entropy of what is loosely bound.", "°C": [200, 300, 400], "forward": {"rev-vdW-DF2_zero_point_change_to_the_top_eV": -0.16, "rev-vdW-DF2_prefactor_over_the_top_at_300_°C_per_s": "2.8e+12", "log10_rate_constant_per_s": {"rev-vdW-DF2": [6.4, 7.5, 8.3], "r²SCAN+rVV10": [6.6, 7.7, 8.4], "optB88-vdW": [5.2, 6.5, 7.5], "RPBE": [4.9, 6.3, 7.2], "range": [1.7, 1.4, 1.2], "range_without_RPBE": [1.4, 1.2, 0.9]}}, "backward": {"rev-vdW-DF2_zero_point_change_to_the_top_eV": -0.01, "rev-vdW-DF2_prefactor_over_the_top_at_300_°C_per_s": "8.4e+12", "log10_rate_constant_per_s": {"rev-vdW-DF2": [3.6, 5.3, 6.4], "r²SCAN+rVV10": [2.6, 4.4, 5.7], "optB88-vdW": [3.7, 5.4, 6.5], "RPBE": [4.2, 5.8, 6.9], "range": [1.6, 1.4, 1.2], "range_without_RPBE": [1.1, 1.0, 0.8]}}}, "in_rev-vdW-DF2": {"apart": {"CH3CCHC*": "C to 2 Ir (×2); C to 1 Ir", "CH2CCHC*": "C to 2 Ir (×2); C to 1 Ir (×2)", "H*": "H to 2 Ir"}, "along_the_path": {"before": {"eV_against_the_top_on_the_structures_mesh": -0.71, "parting_C5–H7_Å": 1.11, "bonded": "C to 2 Ir (×2); C to 1 Ir"}, "top": {"eV_against_the_top_on_the_structures_mesh": 0.0, "parting_C5–H7_Å": 1.53, "bonded": "C to 2 Ir (×2); C to 1 Ir (×2); H to 1 Ir"}, "after": {"eV_against_the_top_on_the_structures_mesh": -0.85, "parting_C5–H7_Å": 2.61, "bonded": "C to 2 Ir (×2); C to 1 Ir (×2); H to 2 Ir"}}, "at_the_top": {"bonds_to_the_slab_Å": {"C1–Ir(s)": [1.94, 1.99], "C2–Ir(s)": [2.24], "C4–Ir(s)": [2.0, 2.24], "C5–Ir(s)": [2.42], "H7–Ir(s)": [1.73]}, "own_bonds_Å": {"C1–C2": 1.46, "C2–H3": 1.1, "C2–C4": 1.43, "C4–C5": 1.48, "C5–H6": 1.1, "C5–H8": 1.1}, "bader_charge_e": -0.43, "bader_charges_e": {"C1": -0.31, "C2": -0.05, "H3": 0.08, "C4": -0.2, "C5": -0.09, "H6": 0.06, "H7": -0.01, "H8": 0.08}, "work_function_eV": {"clean": 5.81, "with_it": 5.09}, "d_band_centre_of_the_bonded_atoms_when_clean_eV": -2.02, "largest_move_of_a_slab_atom_Å": 0.2, "wavenumbers_cm-1": "832i 181 194 310 347 409 427 457 492 563 626 734 807 962 1023 1063 1104 1199 1330 1380 1598 2942 3018 3034", "structure_Å": "C1 0.00 0.00 1.27; C2 -0.26 1.21 2.04; H3 -0.89 1.18 2.94; C4 0.48 2.35 1.60; C5 0.78 3.67 2.19; H6 0.02 4.09 2.87; H7 0.22 4.78 1.29; H8 1.77 3.73 2.65; Ir(s) -1.29 -0.84 0.09; Ir(s) 1.45 -0.73 0.13; Ir(s) -1.22 2.00 0.18; Ir(s) 1.58 1.98 -0.02; Ir(s) 1.49 4.69 0.12"}}, "run_times": ["a search for a fragment's poses with the learned potential PET-MAD (88 atoms): 533 s on 16 vCPUs (AMD EPYC).", "a search for a step's saddles with the learned potential PET-MAD (88 atoms): 798 s on 16 vCPUs (AMD EPYC).", "rev-vdW-DF2 search for a saddle and its ends in our DFT code, with the learned potential PET-MAD choosing the steps, 2 runs (88 atoms): 806 to 1,063 s each on 16 vCPUs (AMD EPYC).", "rev-vdW-DF2 relaxation of a slab in our DFT code (80 atoms): 58 s on 16 vCPUs (Intel Xeon).", "rev-vdW-DF2 single point on a slab in our DFT code, with a search for lower electronic states, 3 runs (80 to 88 atoms): 29 to 641 s each on 16 vCPUs (AMD EPYC).", "r²SCAN+rVV10 single point on a slab in our DFT code, with a search for lower electronic states, 2 runs (80 to 88 atoms): 193 to 380 s each on 16 vCPUs (AMD EPYC, Intel Xeon).", "optB88-vdW single point on a slab in our DFT code, with a search for lower electronic states, 2 runs (80 to 88 atoms): 49 to 354 s each on 16 vCPUs (AMD EPYC, Intel Xeon).", "RPBE single point on a slab in our DFT code, with a search for lower electronic states, 2 runs (80 to 88 atoms): 56 to 107 s each on 16 vCPUs (AMD EPYC, Intel Xeon).", "searches for saddles and their ends with a learned potential, and not DFT (88 atoms): 23 s on one shared H100.", "rev-vdW-DF2 force constants of an adsorbate by finite differences in our DFT code, 2 runs (88 atoms): 431 to 2,198 s each on 16 vCPUs (AMD EPYC, Intel Xeon)."]}